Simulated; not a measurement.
{"formula": "Ba8PdAgAu2", "space_group": "P2/m", "property": "orbital make-up of the electronic states", "method": {"name": "r²SCAN, with Löwdin's projections of the states", "program": "our DFT code", "known_error": "In our tests on 61 crystals, our DFT code and VASP agreed within 0.05 eV on a centre and 1 point on a share nine times in ten, but another choice of orbitals often changes a share by 10 to 60% of itself, and typically moves a centre by 0.1 eV, or by 0.3 for an early metal's d and 0.7 for a metal's p."}, "notes": ["Our DFT code projects the states on free atoms' orbitals, made orthogonal by Löwdin's method, and our own script averages over energy, so counts and shares are approximate.", "A shell's centre is the mean energy of the middle 80% of its filled states, over all its element's atoms, and its marks are the means around their 10% and 90% points. Its count includes its share of the bonds, so a formally empty shell has one too.", "Energies are from the Fermi level, and states are counted down to −12 eV, or −17 for Ba 5p. A shell may have gaps between its marks, so its centre is a mean and needn't be a level. Weight in a distant band can pull a mark far out, and the centre too.", "Densities of states are of both spins, and are converged to about 5%, except beside narrow peaks and in dips. Those at the Fermi level are averaged over about 0.1 eV, so beside a steep edge they take in its tail.", "The rest of the states lies in shells that aren't named, such as most elements' outer s, or in no orbital, as between the atoms. Most metals' empty p shells aren't projected on, so their neighbours' counts and shares take in part of that weight.", "The empty d shell of Ba is projected on for the shares, and not for the counts.", "The d shell of Ba is wide enough to take in part of the neighbours' states, so its weight at the Fermi level can be too high.", "These states are calculated without spin–orbit coupling, which would split Au 5d and Ba 5p."], "values": {"filled_shells": {"Ba 5p": {"electrons_per_atom": 6.0, "centre_eV": -14.63, "lower_mark_eV": -14.8, "upper_mark_eV": -14.5}, "Pd 4d": {"electrons_per_atom": 9.7, "centre_eV": -2.98, "lower_mark_eV": -3.0, "upper_mark_eV": -2.9}, "Ag 4d": {"electrons_per_atom": 9.9, "centre_eV": -5.23, "lower_mark_eV": -5.3, "upper_mark_eV": -5.2}, "Au 5d": {"electrons_per_atom": 9.8, "centre_eV": -4.89, "lower_mark_eV": -5.0, "upper_mark_eV": -4.8}}, "states_at_the_fermi_level_per_eV_per_atom": 0.79, "mean_states_per_eV_per_atom_in_ranges_from_the_fermi_level": {"−1.5 to 0 eV": 0.61, "−0.3 to 0 eV": 0.6, "0 to 0.3 eV": 0.94, "0 to 1.5 eV": 1.52}, "shares_at_the_fermi_level_percent": {"Ba 5d": 64, "Pd 4d": 1, "the rest": 35}, "states_at_the_fermi_level_per_eV_per_atom_of_its_element": {"Ba 5d": 0.75, "Pd 4d": 0.048, "Ag 4d": 0.014, "Au 5d": 0.022}}, "structure": {"cell": {"a": 7.694, "b": 9.67, "c": 7.869, "beta": 90.09}, "sites": [["Ba", "2m", 0.2725, 0, 0.6874], ["Ba", "2n", 0.2829, 0.5, 0.6749], ["Ba", "4o", 0.2194, 0.2383, 0.1802], ["Pd", "1a", 0, 0, 0], ["Ag", "1b", 0, 0.5, 0], ["Au", "2l", 0.5, 0.2465, 0.5]], "relaxed_in": "r²SCAN", "starting_structure": "a calculated one from the Alexandria database"}, "ground_state": {"method": "r²SCAN", "program": "our DFT code", "energy_above_hull_meV_per_atom": 14, "magnetic_order": "none"}, "notes_on_the_results": {"notes": ["Within 1.5 eV of the Fermi level the density of states, per eV and atom and averaged over about 0.1 eV, is highest (2.46) at +0.60 eV. It stays above half of that from +0.43 to +1.18 eV. Unaveraged, it is under 0.002, as in a gap or a very light band, from about −2.02 to −1.42 eV."]}, "run_times": {"this_property": ["Our DFT code, r²SCAN single point with density of states, 2 runs (12 atoms, 100 k-points, 567-point k-mesh for the density of states): 79 to 84 s each on 16 vCPUs (AMD EPYC).", "Of these, the runs added for the analysis of the shells (methods run: r²SCAN) used 22 vCPU-minutes.", "Of these, the runs added for the analysis of the Fermi level (methods run: r²SCAN) used 21 vCPU-minutes.", "A calculation may also rest on runs that weren't added for it."]}}